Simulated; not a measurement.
{"material": "amorphous In₈₆Zn₁₄ oxide", "family": "amorphous oxide semiconductors", "design": {"base": "In", "second": "Zn", "second_percent": 14, "third": null, "third_percent": 0, "fourth": null, "fourth_percent": 0}, "nominal_atomic_percent": {"In": 35.39, "O": 58.85, "Zn": 5.76}, "method": "One cell of this glass, which learned potentials quenched from the melt and DFT then relaxed. One cell's values scatter about the glass's. Springs kept the hot anions from pairing. So fast a quench leaves more disorder than a real glass has, and the composition may really crystallise or unmix. VASP then calculated the cells in r²SCAN+rVV10 at one k-point, without spin. A cell counts as relaxed if no force is over 0.15 eV/Å. A learned potential proposes how the ions follow a strain or a field, and directions in which it slides are pinned. That can leave one cell's modulus a fifth too high. The moduli are Voigt's averages, an upper bound. Neighbours are counted within 1.32 times the cation's usual distance to its three nearest anions, and their means are over the cations. The mean bond length averages each kind of bond's median. The formation energy is from the elements' crystals and molecules, whose runs had their own cutoff and k-meshes, with no correction. The electrons' responses are plain r²SCAN's. ε∞ is from our DFT code, by perturbation theory on a 3×3×3 mesh, with the cells as VASP had relaxed them. The ions' part of κ is VASP's, with Born charges from a finite field at one k-point. The spectrum is VASP's, of independent electrons on a 3×3×3 mesh, with the empty bands raised by HSE06's shift. Tauc's line is fitted where α is 30,000 to 200,000 per cm, and no gap is given where it ends well below the cells' lowest transitions. The index is at 633 nm, from our DFT code's ε∞, with that spectrum's dispersion.", "check_against_measurements": {"summary": "Against measurements on dense films and bulk glasses of oxides and oxynitrides, this method's mean error, and its root-mean-square error in a change, were: density 1% low and 5% (45 cases); Young's modulus 18% low and 21% (29 cases); index 1% high and 3% (34 cases); dielectric constant κ 3% low and 37% (76 cases); Tauc gap 13% low and 23% (31 cases, and 1 with no value). Over amorphous materials of all sorts, they were 1% high and 2% for 50 bond lengths, and 1% high and 13% for 53 coordination numbers. No formation energy or thermal conductivity was compared. Those cases had ε∞ from VASP's finite field at one k-point, so the index and κ with our DFT code's ε∞ haven't been compared with measurements.", "properties": {"density": {"bar": "met", "least_change_taken_as_resolved": "12%"}, "Young's modulus": {"bar": "missed, with an error in a change of 21% (23% among films), against a bar of 11% and 64% for predicting no change", "least_change_taken_as_resolved": "26%"}, "refractive index": {"bar": "missed, with an error in a change of 4.1% among films, against a bar of 3.5% and 19% for predicting no change", "least_change_taken_as_resolved": "7%"}, "dielectric constant κ": {"bar": "missed, with an error in a change of 37% (45% among films), against a bar of 15% and 90% for predicting no change", "least_change_taken_as_resolved": "57%"}, "mean bond length": {"bar": "missed, with an error in a change of 2.7% among films, against a bar of 2% and 22% for predicting no change", "least_change_taken_as_resolved": "4%"}, "mean coordination number": {"bar": "missed, with an error in a change of 13% (15% among films), against a bar of 10% and 69% for predicting no change", "least_change_taken_as_resolved": "17%"}}}, "atoms_in_the_cell": {"In": 36, "O": 60, "Zn": 6}, "density_g_per_cm3": 6.84, "youngs_modulus_gpa": 113.919, "mean_coordination": 5.5, "mean_bond_length_angstrom": 2.143, "formation_energy_ev_per_atom": -1.746, "static_dielectric_constant": 15.612, "refractive_index": 2.248, "bulk_modulus_gpa": 115.965, "shear_modulus_gpa": 42.626, "electronic_dielectric_constant": 4.636, "hse06_gap_between_levels_at_gamma_ev": 2.01, "failures": [], "structure_from_the_learned_potential": {"cubic_cell_side_angstrom": 11.033, "positions_angstrom": {"In": [[1.024, 10.262, 8.452], [9.594, 5.056, 9.764], [3.728, 3.22, 5.46], [0.918, 4.31, 4.194], [6.863, 0.411, 2.235], [2.507, 7.444, 5.03], [9.403, 1.335, 10.681], [6.846, 3.623, 0.636], [1.701, 5.675, 10.252], [9.529, 6.749, 4.547], [9.475, 3.649, 6.358], [1.28, 10.425, 2.27], [0.642, 6.762, 1.915], [8.833, 10.895, 7.842], [4.122, 5.145, 2.554], [5.603, 6.568, 5.226], [4.572, 9.086, 2.751], [6.763, 3.44, 7.778], [4.058, 3.348, 10.236], [7.573, 6.844, 7.789], [4.494, 5.852, 8.183], [7.514, 6.773, 1.825], [3.479, 10.965, 10.999], [10.082, 8.477, 10.504], [2.579, 10.84, 5.306], [4.078, 1.811, 2.634], [3.682, 1.01, 7.92], [0.966, 2.645, 0.944], [3.909, 7.795, 0.024], [7.653, 9.098, 5.024], [6.098, 0.859, 5.522], [6.413, 0.461, 9.498], [10.846, 7.124, 7.555], [1.468, 3.679, 7.664], [6.96, 3.769, 3.857], [4.83, 8.927, 7.761]], "O": [[2.159, 0.592, 9.465], [2.889, 10.077, 7.216], [3.43, 4.045, 8.325], [3.927, 7.214, 6.581], [0.437, 5.33, 8.537], [7.346, 1.412, 0.313], [5.46, 10.931, 7.468], [5.974, 4.025, 9.707], [4.926, 0.033, 1.622], [10.469, 5.269, 5.595], [4.021, 1.102, 4.657], [2.398, 1.09, 1.516], [5.69, 7.964, 1.158], [3.164, 6.828, 9.424], [0.883, 8.168, 6.106], [9.565, 8.811, 4.093], [6.12, 1.89, 3.527], [10.579, 2.63, 4.582], [7.938, 1.661, 8.621], [6.14, 5.406, 6.992], [7.942, 10.956, 5.956], [0.745, 0.014, 4.271], [1.176, 6.439, 3.818], [8.387, 3.153, 2.43], [2.24, 1.793, 6.551], [8.209, 5.213, 0.333], [9.058, 7.61, 6.462], [9.185, 7.102, 9.124], [2.79, 9.328, 3.907], [5.916, 7.333, 9.06], [10.781, 2.554, 7.502], [2.92, 3.506, 3.383], [10.114, 10.683, 9.66], [4.713, 3.289, 1.203], [5.141, 2.387, 6.827], [7.611, 3.073, 5.73], [2.178, 4.561, 5.873], [0.612, 8.383, 9.105], [8.713, 0.051, 2.88], [2.03, 3.632, 10.535], [10.728, 10.742, 6.867], [8.508, 4.679, 8.005], [2.809, 6.202, 1.124], [0.436, 4.28, 2.134], [9.557, 6.311, 2.521], [7.539, 9.808, 9.2], [4.65, 9.536, 9.892], [8.345, 8.501, 0.759], [6.388, 8.205, 6.443], [0.068, 8.887, 1.485], [4.231, 7.058, 3.656], [6.114, 10.02, 3.891], [6.289, 5.088, 2.204], [10.973, 6.396, 0.023], [7.357, 7.049, 4.051], [5.12, 4.573, 4.542], [10.158, 3.258, 10.799], [2.9, 9.285, 1.166], [10.726, 1.049, 1.415], [4.621, 1.387, 9.836]], "Zn": [[6.72, 8.56, 10.466], [9.715, 1.694, 3.093], [0.25, 1.398, 5.936], [9.353, 9.409, 2.247], [10.854, 9.567, 5.279], [9.589, 4.483, 1.666]]}}, "structure_relaxed_by_dft": {"cubic_cell_side_angstrom": 11.002, "positions_angstrom": {"In": [[1.034, 10.219, 8.432], [9.563, 5.046, 9.741], [3.713, 3.224, 5.459], [0.916, 4.305, 4.186], [6.84, 0.412, 2.23], [2.496, 7.41, 5.021], [9.37, 1.319, 10.649], [6.831, 3.604, 0.635], [1.683, 5.672, 10.223], [9.518, 6.73, 4.533], [9.446, 3.631, 6.342], [1.263, 10.408, 2.246], [0.634, 6.759, 1.907], [8.828, 10.862, 7.809], [4.109, 5.129, 2.542], [5.585, 6.549, 5.212], [4.551, 9.059, 2.747], [6.749, 3.427, 7.765], [4.04, 3.34, 10.211], [7.556, 6.842, 7.764], [4.487, 5.822, 8.16], [7.498, 6.754, 1.816], [3.472, 10.94, 10.968], [10.052, 8.464, 10.458], [2.561, 10.803, 5.292], [4.058, 1.806, 2.639], [3.679, 1.016, 7.9], [0.958, 2.636, 0.932], [3.909, 7.773, 0.019], [7.639, 9.072, 5.013], [6.094, 0.869, 5.509], [6.395, 0.431, 9.466], [10.823, 7.092, 7.517], [1.457, 3.655, 7.659], [6.949, 3.775, 3.849], [4.813, 8.903, 7.738]], "O": [[2.146, 0.603, 9.446], [2.889, 10.048, 7.205], [3.433, 4.012, 8.285], [3.908, 7.192, 6.575], [0.433, 5.308, 8.511], [7.319, 1.386, 0.311], [5.46, 10.9, 7.442], [5.957, 4.017, 9.686], [4.901, 0.023, 1.624], [10.442, 5.272, 5.621], [4.01, 1.092, 4.657], [2.391, 1.1, 1.506], [5.671, 7.934, 1.174], [3.159, 6.801, 9.394], [0.887, 8.158, 6.087], [9.537, 8.78, 4.063], [6.099, 1.9, 3.514], [10.539, 2.644, 4.573], [7.921, 1.65, 8.598], [6.137, 5.387, 6.967], [7.941, 10.936, 5.929], [0.732, 0.034, 4.243], [1.137, 6.432, 3.817], [8.359, 3.135, 2.411], [2.225, 1.797, 6.538], [8.175, 5.206, 0.325], [9.038, 7.634, 6.443], [9.158, 7.089, 9.095], [2.766, 9.299, 3.887], [5.893, 7.294, 9.048], [10.735, 2.529, 7.498], [2.894, 3.498, 3.384], [10.103, 10.636, 9.637], [4.692, 3.278, 1.203], [5.129, 2.383, 6.814], [7.585, 3.04, 5.71], [2.166, 4.579, 5.873], [0.634, 8.335, 9.077], [8.683, 0.054, 2.888], [2.009, 3.623, 10.48], [10.715, 10.704, 6.846], [8.487, 4.666, 7.98], [2.795, 6.19, 1.123], [0.449, 4.266, 2.126], [9.528, 6.285, 2.512], [7.541, 9.753, 9.145], [4.665, 9.522, 9.864], [8.317, 8.487, 0.753], [6.363, 8.189, 6.423], [0.067, 8.864, 1.461], [4.206, 7.038, 3.648], [6.098, 9.989, 3.885], [6.264, 5.079, 2.194], [10.922, 6.377, 0.023], [7.347, 6.999, 4.049], [5.098, 4.56, 4.531], [10.12, 3.243, 10.768], [2.871, 9.255, 1.145], [10.699, 1.019, 1.403], [4.614, 1.387, 9.812]], "Zn": [[6.712, 8.526, 10.435], [9.697, 1.684, 3.087], [0.246, 1.391, 5.914], [9.326, 9.398, 2.227], [10.81, 9.545, 5.25], [9.571, 4.461, 1.648]]}}, "run_times": ["melt and quench on the learned potential PET-MAD-S 1.6 (102 atoms): 2,535 s on 16 vCPUs (Intel Xeon).", "r²SCAN response to a field in our DFT code, 4 runs (102 atoms): 33 to 35 s each on one H100."]}